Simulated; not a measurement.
{"formula": "MgCrP4O12", "space_group": "C2/c", "property": "Bader charges", "method": {"name": "r²SCAN+U (U = 1 eV on Cr), with Bader's analysis of the density", "program": "our DFT code", "known_error": "In our tests on over 100 crystals, our DFT code's and VASP's mean charges of an element differed by 0.01 e in the median, and by about 0.3 e at most, in perchlorates, where our DFT code's match a calculation with all the electrons."}, "notes": ["Sites are numbered by element in the order of the structure's list, and are given only where an element's atoms differ by 0.05 e or more.", "A Bader charge is not an oxidation state: in a salt it's usually smaller, and in an alloy it also counts how the atoms share the space.", "Our own script averages the atoms' charges, and gives any maximum of the density on a bond between two like atoms of a non-metal or metalloid to those atoms.", "The remaining notes are on the crystal's structure and ground state.", "In our tests on oxides, the gap in r²SCAN with a U missed measured ones by 0.5 eV on average, and was about as often too wide as too narrow.", "r²SCAN+U can choose the wrong magnetic order, or give one to a crystal that really has none."], "caution": "The crystal's structure or ground state is in some doubt; see the notes after the results.", "structure": {"cell": {"a": 12.267, "b": 8.253, "c": 9.935, "beta": 119.89}, "sites": [["Mg", "4e", 0, 0.5523, 0.25], ["Cr", "4c", 0.25, 0.25, 0], ["P", "8f", 0.0083, 0.2385, 0.475], ["P", "8f", 0.1972, 0.0056, 0.6903], ["O", "8f", 0.0332, 0.3803, 0.4053], ["O", "8f", 0.0321, 0.2605, 0.9067], ["O", "8f", 0.0918, 0.1242, 0.1628], ["O", "8f", 0.1312, 0.1259, 0.5463], ["O", "8f", 0.2008, 0.424, 0.8283], ["O", "8f", 0.2364, 0.0858, 0.84]], "relaxed_in": "r²SCAN+U (U = 1 eV on Cr)", "starting_structure": "a calculated one from the Materials Project"}, "values": {"mean_charges_e": {"Mg": 1.8, "Cr": 1.59, "P": 3.89, "O": -1.58}, "charges_of_unlike_sites_e": {"O1": -1.57, "O2": -1.59, "O3": -1.61, "O4": -1.6, "O5": -1.56, "O6": -1.54}, "mean_basin_volumes_Å3": {"Mg": 4.7, "Cr": 10.0, "P": 2.8, "O": 15.8}}, "ground_state": {"method": "r²SCAN+U", "program": "our DFT code", "energy_above_hull_meV_per_atom": 35, "magnetic_order": "ferromagnetic", "kind_of_order_is_decided_in_this_method": false}, "notes_on_the_results": {"notes": ["The remaining notes are on the crystal's structure and ground state.", "The magnetic order is undecided, since the lowest states are too close to rank with confidence."]}, "run_times": {"this_property": ["Our DFT code, r²SCAN+U single point with Bader charges (36 atoms, 96 k-points, spin-polarised): 64 s on 16 vCPUs (AMD EPYC)."]}}